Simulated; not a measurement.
{"formula": "K2Li2ZrS4", "space_group": "C2/m", "property": "orbital make-up of the electronic states", "method": {"name": "r²SCAN, with Löwdin's projections of the states", "program": "our DFT code", "known_error": "In our tests on 61 crystals, our DFT code and VASP agreed within 0.05 eV on a centre and 1 point on a share nine times in ten, but another choice of orbitals often changes a share by 10 to 60% of itself, and typically moves a centre by 0.1 eV, or by 0.3 for an early metal's d and 0.7 for a metal's p."}, "notes": ["Our DFT code projects the states on free atoms' orbitals, made orthogonal by Löwdin's method, and our own script averages over energy, so counts and shares are approximate.", "A shell's centre is the mean energy of the middle 80% of its filled states, over all its element's atoms, and its marks are the means around their 10% and 90% points. Its count includes its share of the bonds, so a formally empty shell has one too.", "Energies are from the valence-band top, and states are counted down to −17 eV. A shell may have gaps between its marks, so its centre is a mean and needn't be a level. Weight in a distant band can pull a mark far out, and the centre too.", "The shares of the highest filled and the lowest empty state are means over any states that are degenerate with them. Those within 0.3 eV can differ, since a flatter band nearby can outweigh that state.", "The rest of the states lies in shells that aren't named, such as most elements' outer s, or in no orbital, as between the atoms. Most metals' empty p shells aren't projected on, so their neighbours' counts and shares take in part of that weight.", "The remaining notes are on the crystal's structure and ground state.", "The gap in r²SCAN is typically 20 to 30% too narrow, by our tests."], "structure": {"cell": {"a": 14.379, "b": 3.89, "c": 7.399, "beta": 110.09}, "sites": [["K", "4i", 0.1377, 0, 0.5602], ["Li", "4i", 0.3192, 0, 0.0155], ["Zr", "2a", 0, 0, 0], ["S", "4i", 0.1901, 0, 0.1685], ["S", "4i", 0.4852, 0, 0.2269]], "relaxed_in": "r²SCAN", "starting_structure": "a calculated one from the Alexandria database"}, "values": {"filled_shells": {"K 3p": {"electrons_per_atom": 6.0, "centre_eV": -13.2, "lower_mark_eV": -13.4, "upper_mark_eV": -13.0}, "Zr 4d": {"electrons_per_atom": 2.5, "centre_eV": null, "lower_mark_eV": null, "upper_mark_eV": -1.4}, "S 3p": {"electrons_per_atom": 5.1, "centre_eV": -1.67, "lower_mark_eV": -3.0, "upper_mark_eV": -0.5}}, "shares_within_0.3_eV_of_the_valence_band_top_percent": {"S 3p": 97, "Zr 4d": 1, "the rest": 2}, "shares_within_0.3_eV_of_the_conduction_band_bottom_percent": {"Zr 4d": 78, "S 3p": 12, "the rest": 11}, "shares_of_the_highest_filled_state_percent": {"S 3p": 99, "the rest": 1}, "shares_of_the_lowest_empty_state_percent": {"Zr 4d": 80, "S 3p": 8, "the rest": 12}}, "ground_state": {"method": "r²SCAN", "program": "our DFT code", "energy_above_hull_meV_per_atom": 0, "magnetic_order": "none"}, "notes_on_the_results": {"notes": ["Part of Zr 4d lies far down, among the s bands, which pull its lower mark down to −9.2 eV, and can pull its centre too, which comes out at −2.92 eV, so neither is given as a value.", "The highest energy at which K 3p holds most of the states is −13.05 eV, and the next band begins 0.75 eV above that."]}, "run_times": {"this_property": ["Our DFT code, r²SCAN single point with density of states (9 atoms, 196 k-points, 1,800-point k-mesh for the density of states): 34 s on 16 vCPUs (Intel Xeon)."]}}